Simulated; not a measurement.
{"formula": "Sr3In2P4", "space_group": "Pnnm", "property": "point defect", "of": {"defect": "Mg on In's site"}, "method": {"name": "r²SCAN+rVV10 supercell at one k-point, searched from several starting structures in PBEsol, corrected for its size, and set against HSE06's band edges", "program": "VASP 6.6.1, with our DFT code for the band edges and the permittivity, and pydefect 0.10.1 for the correction", "known_error": "Twenty-four acceptors' levels were 0.26 eV from measured ones on average, and mostly too deep, and localised holes were up to 0.8 eV too deep; formation energies were 0.5 eV off for Schottky and Frenkel pairs, nearly all in halides, and a like calculation of neutral oxygen vacancies was 0.8 eV off."}, "notes": ["Charges from +1 to −1 were calculated, in a supercell of 72 atoms whose images lie 11.0 Å apart. There, at one mean-value k-point, away from Γ, VASP relaxed eight defect structures with PBEsol, and then, with r²SCAN+rVV10, the best at each charge that the defect held. A relaxation stops, often at its first step in the second functional, once it is predicted to gain under 4 meV more in the first or 8 meV in the second, and that gain is counted. One that runs out of steps may have up to 50 meV left. The size correction (after Kumagai and Oba) uses a static permittivity of 14.8 to 17.5 by axis.", "Only the nearest neighbours are listed, so longer bonds may be left out."], "caution": "Some of these results are doubtful; see the notes after them.", "structure": {"cell": {"a": 6.849, "b": 16.289, "c": 4.297}, "sites": [["Sr", "2a", 0, 0, 0], ["Sr", "4g", 0.2883, 0.1985, 0], ["In", "4g", 0.1341, 0.4146, 0], ["P", "4g", 0.2388, 0.5676, 0], ["P", "4g", 0.2453, 0.8339, 0]], "relaxed_in": "r²SCAN+rVV10", "starting_structure": "a calculated one from the Materials Project"}, "values": {"host_band_gap_eV": 1.33, "stable_charges": [0, -1], "further_charges_may_be_stable": true, "transition_levels": [{"charges": "0/-1", "above_valence_band_eV": 0.1, "below_conduction_band_eV": 1.23}], "formation_energy_with_fermi_level_at_valence_band_top_eV": {"0": 1.02, "-1": 1.12}, "formation_energy_with_fermi_level_in_mid_gap_eV": 0.45, "growth_for_these_energies": {"favours_the_defect": "most", "chemical_potentials_from_elements_at_0_K_eV": {"Mg": -1.34, "In": -0.51}, "in_equilibrium_with": ["solid Sr₅In₂P₆ (structure by analogy)", "solid SrMg₂P₂ (structure by analogy)"]}, "unpaired_electrons": {"0": 1, "-1": 0}}, "ground_state": {"method": "r²SCAN+rVV10", "program": "our DFT code", "energy_above_hull_meV_per_atom": 0, "magnetic_order": "none"}, "notes_on_the_results": {"notes": ["Aligned by the mean electrostatic potential, HSE06's valence-band top lies 0.27 eV below r²SCAN+rVV10's, and its conduction-band bottom 0.09 eV above r²SCAN+rVV10's, whose gap is 0.97 eV with the supercell's settings. Unless it is said below, a deep level stays put while those edges move, so its depth changes by that edge's shift.", "At the level (0/−1) the hole is localised on and around one P (one with 1 In, 1 Mg and 4 Sr neighbours), though it is at the point of spreading. Its energy is taken from the orbital that it empties, in the distorted cell with that orbital filled, since r²SCAN would spread it out, and moves with the valence-band top from r²SCAN to HSE06. In our tests holes that spread this far over their neighbours came out 0.2 to 0.3 eV too deep in a cell of the usual size. So this acceptor may really be shallow. It isn't known whether the defect can turn positive, since no starting structure put a second hole into the first one's distortion.", "At a charge of −1, it has 4 P at 2.55 to 2.66 Å, where In had 4 P at 2.57 to 2.65 Å. At a charge of 0 the defect has the localised hole. 16% of its orbital is on one P, with 10% on another P nearby. The first P's bond to Mg, of 2.55 Å, lengthens by 0.02 Å, its bond to In, of 2.56 Å, hardly changes, and its 4 bonds to Sr, of 3.00 Å, lengthen by 0.03 Å.", "These further numbers aren't settled. The distortion that traps the hole costs 0.23 eV, so that its light would peak at 1.00 eV.", "With the Fermi level less than 0.21 eV below the conduction-band bottom its energy is below zero, so it would form until it had pushed the Fermi level back.", "The remaining notes are on the crystal's structure and ground state.", "Learned potentials relaxed some other structures of this formula and put them higher, and DFT didn't calculate them, so one may still be lower.", "At its size, the gap in r²SCAN+rVV10 is typically 20 to 40% too narrow, by our tests, and can be under half the real one."]}, "run_times": {"this_property": ["Our DFT code, r²SCAN single point, 2 runs (18 atoms): 14 s (24 k-points) and 25 s (84 k-points) on 4 vCPUs (AMD EPYC).", "Our DFT code, r²SCAN single point with band energies (18 atoms, 24 k-points, bands at 44 k-points): 10 s on 16 vCPUs (AMD EPYC).", "Our DFT code, r²SCAN single point with band energies (18 atoms, 24 k-points, bands at 4 k-points): 10 s on 4 vCPUs (AMD EPYC).", "Our DFT code, HSE06 single point (18 atoms, 30 k-points): 86 s on 32 vCPUs (AMD EPYC).", "Our DFT code, r²SCAN single point with band energies (18 atoms, 64 k-points, bands at 4 k-points): 21 s on 4 vCPUs (AMD EPYC).", "Our DFT code, r²SCAN DFPT Γ-point phonons, permittivity and Born charges with their ground state (18 atoms, 48 k-points, 234-point k-mesh for the density and further k-points of its own for the field's response): 3.0 min on 16 vCPUs (AMD EPYC).", "pydefect, finite-size charge corrections, 12 runs: 2 to 3 s each on 4 vCPUs (AMD EPYC), summing to 30 s.", "Its runs, timed or not, include those on the perfect crystal, and any on an element, but not those behind its hull of competing phases."]}}